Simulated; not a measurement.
{"formula": "Pt3Zn2Ga", "space_group": "Cmmm", "property": "relaxed structure and formation energy", "method": {"name": "r²SCAN", "program": "our DFT code", "known_error": "On alloys and other crystals with few anions or none in our tests, it missed measured formation enthalpies by 0.05 eV per atom and volumes by 1.5% on average. Its competing phases and elements may have used any of our builds. Put on one zero, their energies agreed within 0.13 meV per atom in nine of ten, but about one magnetic run in fifty ended in another state."}, "notes": ["A learned potential took the relaxation's first steps, and DFT finished it. No distortion of lower symmetry was looked for, except any that an order of spins or orbitals brings, so the crystal may be unstable against one.", "The values with spin–orbit coupling rest on a further run, with no atom moved. All the others leave it out. In our tests on six compounds, our DFT code and VASP differed by 0.01 eV per atom on average in the coupling's effect on the formation energy.", "The hull is built from a list of measured and predicted phases of these elements, in the same method. Most of those were relaxed by a learned potential and then loosely by DFT, which in a few left the potential's cell as it was.", "In our tests the cohesive energies of 22 transition metals missed by 0.4 eV per atom on average, and a compound carries its elements' errors in proportion.", "The states at the Fermi level are averaged over about 0.1 eV.", "A label such as Pt1 counts that element's sites, in the structure's order.", "The formation energy is relative to fcc Pt, hcp Zn and α-Ga.", "Our list of phases has no other structure of this formula, so none was compared."], "structure": {"cell": {"a": 4.009, "b": 12.049, "c": 7.121}, "sites": [["Pt", "4k", 0, 0, 0.2471], ["Pt", "8n", 0, 0.3325, 0.2576], ["Zn", "2b", 0.5, 0, 0], ["Zn", "2c", 0.5, 0, 0.5], ["Zn", "4i", 0, 0.1684, 0], ["Ga", "4j", 0, 0.1615, 0.5]], "relaxed_in": "r²SCAN", "before_relaxation": {"source": "a calculated one from the Alexandria database", "space_group": "Cmmm", "cell": {"a": 4.051, "b": 12.158, "c": 7.211}, "sites": [["Pt", "4k", 0, 0, 0.2473], ["Pt", "8n", 0, 0.3325, 0.2582], ["Zn", "2b", 0.5, 0, 0], ["Zn", "2c", 0.5, 0, 0.5], ["Zn", "4i", 0, 0.1685, 0], ["Ga", "4j", 0, 0.1614, 0.5]]}}, "values": {"formation_energy_eV_per_atom": -0.627, "energy_above_hull_meV_per_atom": 30, "cohesive_energy_eV_per_atom": 4.43, "band_gap_eV": 0.0, "states_at_fermi_level_per_eV_per_atom": 0.2, "unenhanced_sommerfeld_coefficient_mJ_per_K2_per_mol_of_atoms": 0.47, "density_g_per_cm3": 15.17, "volume_Å3_per_atom": 14.33, "magnetic_order": "none", "formation_energy_with_spin_orbit_eV_per_atom": -0.594, "band_gap_with_spin_orbit_eV": 0.0, "states_at_fermi_level_with_spin_orbit_per_eV_per_atom": 0.21, "dimensions_of_bonding": 3, "is_polar": false, "nearest_neighbours_Å": {"Pt–Ga": 2.65, "Pt–Zn": 2.66}, "neighbours": {"Pt1": "2 Ga at 2.65 Å, 6 Zn (2 at 2.67 and 4 at 2.69 Å) and 4 Pt at 2.85 Å [cuboctahedron]", "Pt2": "3 Ga (2 at 2.65 and 1 at 2.69 Å), 5 Zn at 2.66 to 2.73 Å and 4 Pt (2 at 2.82 and 2 at 2.85 Å) [cuboctahedron]", "Zn1": "8 Pt (4 at 2.67 and 4 at 2.73 Å) and 4 Zn at 2.85 Å [cuboctahedron]", "Zn2": "8 Pt (4 at 2.66 and 4 at 2.69 Å) and 4 Ga at 2.79 Å [cuboctahedron]", "Zn3": "8 Pt (2 at 2.69, 2 at 2.70 and 4 at 2.72 Å) and 4 Zn (2 at 2.81 and 2 at 2.85 Å) [cuboctahedron]", "Ga": "8 Pt (6 at 2.65 and 2 at 2.69 Å), 2 Zn at 2.79 Å and 2 Ga at 2.93 Å [cuboctahedron]"}, "lowest_mixture_of_other_formulas": [{"formula": "PtZn", "space_group": "P4/mmm", "share_of_atoms": 0.667, "formation_energy_eV_per_atom": -0.632, "structure_is_from": "the Materials Project"}, {"formula": "PtGa", "space_group": "P6_3/mmc", "share_of_atoms": 0.333, "formation_energy_eV_per_atom": -0.708, "structure_is_from": "Alexandria"}], "energy_above_that_mixture_meV_per_atom": 30}, "notes_on_the_results": {"notes": ["The relaxed crystal is itself among the listed phases, one from Alexandria.", "No lower state came from starting with parallel spins."]}, "run_times": {"relaxation_and_ground_state": ["The learned potential PET-MAD, first guess at the structure, which DFT may not use (12 atoms): 19 s on 4 vCPUs (AMD EPYC).", "Our DFT code, r²SCAN single point, 5 runs (12 atoms): from 11 s (48 k-points, spin-polarised) to 21 s (480 k-points) on 4 vCPUs (AMD EPYC), summing to 86 s.", "Our DFT code, r²SCAN relaxation (12 atoms, 216 k-points, 6 steps): 11 s on 16 vCPUs (AMD EPYC).", "Our DFT code, r²SCAN single point with band energies (12 atoms, 300 k-points, bands at 204 k-points): 16 s on 16 vCPUs (AMD EPYC).", "Our DFT code, r²SCAN single point with density of states (12 atoms, 108 k-points, 864-point k-mesh for the density of states): 11 s on 16 vCPUs (AMD EPYC).", "Our DFT code, r²SCAN+SOC single point with density of states (12 atoms, 108 k-points, 864-point k-mesh for the density of states): 32 s on 16 vCPUs (AMD EPYC).", "Together these used 26 vCPU-minutes."]}}